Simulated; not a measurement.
{"formula": "RbMnBrCl2", "space_group": "R-3m", "property": "electric field gradients and quadrupole couplings", "method": {"name": "r²SCAN+U+rVV10 (U = 1.7 eV on Mn)", "program": "dft", "known_error": "In our tests on 74 crystals, none a known magnet or with a U, 83 quadrupole couplings lay typically 10% from the measured ones, but small ones can be far off, and in four salts with nearly degenerate d orbitals Fe's Mössbauer splittings were mostly 1.6 to 3 times too large."}, "notes": ["The gradients are for atoms at rest. Vzz is the tensor's principal value of largest size. A coupling is the size of eQVzz/h, for the isotope's tabulated quadrupole moment Q (Stone, IAEA, INDC(NDS)-0833, 2021). A site's number counts its element's sites in the structure's order.", "The gradients are those of the magnetic state, whose order, uneven filling of the orbitals or slight distortion can give a site a gradient or an asymmetry that the structure's symmetry forbids. Where it makes a site's atoms differ, the largest is given. An NQR line leaves out the hyperfine field of that order, which would split it.", "The remaining notes are on the crystal's structure and ground state.", "In our tests on five chlorides and bromides, the gap in r²SCAN with a U was up to 1.5 eV too narrow.", "r²SCAN+U+rVV10 can choose the wrong magnetic order, or give one to a crystal that really has none."], "structure": {"cell": {"a": 7.254, "c": 27.712}, "sites": [["Rb", "3a", 0, 0, 0], ["Rb", "6c", 0, 0, 0.2194], ["Mn", "3b", 0, 0, 0.5], ["Mn", "6c", 0, 0, 0.3902], ["Br", "9e", 0.5, 0, 0], ["Cl", "18h", 0.1612, 0.8388, 0.5549]], "relaxed_in": "r²SCAN+U+rVV10 (U = 1.7 eV on Mn)", "starting_structure": "a calculated one, made by putting other elements into a structure from the Materials Project or the Crystallography Open Database and relaxing it with the learned potential PET-OMat"}, "values": {"sites": {"Rb1": {"Vzz_1e21_V_per_m2": 2.01, "asymmetry": 0.0, "isotope": "87Rb", "quadrupole_coupling_size_MHz": 6.49, "highest_NQR_line_MHz": 3.25}, "Rb2": {"Vzz_1e21_V_per_m2": 0.5, "asymmetry": 0.0, "isotope": "87Rb", "quadrupole_coupling_size_MHz": 1.62, "highest_NQR_line_MHz": 0.812}, "Mn1": {"Vzz_1e21_V_per_m2": -0.2, "asymmetry": 0.0, "isotope": "55Mn", "quadrupole_coupling_size_MHz": 1.59, "highest_NQR_line_MHz": 0.478}, "Mn2": {"Vzz_1e21_V_per_m2": -0.45, "asymmetry": 0.0, "isotope": "55Mn", "quadrupole_coupling_size_MHz": 3.63, "highest_NQR_line_MHz": 1.09}, "Br": {"Vzz_1e21_V_per_m2": 19.8, "asymmetry": 0.07, "isotope": "79Br", "quadrupole_coupling_size_MHz": 148, "highest_NQR_line_MHz": 74.0}, "Cl": {"Vzz_1e21_V_per_m2": -5.37, "asymmetry": 0.63, "Vzz_axis": "at right angles to c", "isotope": "35Cl", "quadrupole_coupling_size_MHz": 10.6, "highest_NQR_line_MHz": 5.65}}}, "ground_state": {"method": "r²SCAN+U+rVV10", "program": "dft", "energy_above_hull_meV_per_atom": 23, "magnetic_order": "antiferromagnetic"}, "notes_on_the_results": {"notes": ["By Löwdin's projections, Cl's p orbital along the axis of Vzz holds 1.95 electrons, and the two across it 1.87 each on average. These counts move charge from anions to cations, so they compare only between sites with like neighbours, and to about 0.03 electron. In our tests an imbalance of under 0.2 electron followed the gradient poorly."]}, "run_times": {"this_property": ["r²SCAN+U+rVV10 single point with electric field gradients (30 atoms, 50 k-points, spin-polarised): 27 s on 16 vCPUs (AMD EPYC).", "r²SCAN+U+rVV10 single point (30 atoms, 50 k-points, spin-polarised): 65 s on 16 vCPUs (Intel Xeon).", "Together these used 25 vCPU-minutes."]}}